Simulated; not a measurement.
{"formula": "CaPdGa2", "space_group": "Cmcm", "property": "electric field gradients and quadrupole couplings", "method": {"name": "r²SCAN", "program": "our DFT code", "known_error": "In our tests on 74 crystals, 83 quadrupole couplings of various elements lay typically 10% from the measured ones, and within 25% four times in five, though small ones can be far off."}, "notes": ["The gradients are for atoms at rest. Vzz is the tensor's principal value of largest size. A coupling is the size of eQVzz/h, for the isotope's tabulated quadrupole moment Q (Stone, IAEA, INDC(NDS)-0833, 2021).", "The gradient at Pd is what is left of large parts that cancel. In our repeats of gradients over 0.3 × 10²¹ V/m² that passed our other checks, our DFT code's and VASP's sizes differed by over a quarter at 3 of 36 sites of Pd and 12 of 55 of Pt."], "caution": "Some of these results are doubtful; see the notes after them.", "values": {"sites": {"Ca": {"Vzz_1e21_V_per_m2": 2.36, "asymmetry": 0.68, "isotope": "43Ca", "quadrupole_coupling_size_MHz": 2.33, "highest_NQR_line_MHz": 0.474}, "Pd": {"Vzz_1e21_V_per_m2": 6.26, "asymmetry": 0.77, "isotope": "105Pd", "quadrupole_coupling_size_MHz": 99.9, "highest_NQR_line_MHz": 27.4}, "Ga": {"Vzz_1e21_V_per_m2": 5.5, "asymmetry": 0.29, "Vzz_axis": "along b", "isotope": "69Ga", "quadrupole_coupling_size_MHz": 22.7, "highest_NQR_line_MHz": 11.5}}}, "structure": {"cell": {"a": 4.334, "b": 10.08, "c": 6.943}, "sites": [["Ca", "4c", 0, 0.0736, 0.25], ["Pd", "4c", 0, 0.7898, 0.25], ["Ga", "8f", 0, 0.3588, 0.0574]], "relaxed_in": "r²SCAN", "starting_structure": "a calculated one from the Alexandria database"}, "ground_state": {"method": "r²SCAN", "program": "our DFT code", "energy_above_hull_meV_per_atom": 6, "magnetic_order": "none"}, "notes_on_the_results": {"notes": ["By Löwdin's projections, Ga's p orbital along the axis of Vzz holds 0.69 electrons, and the two across it 0.79 each on average. These counts move charge from anions to cations, so they compare only between sites with like neighbours, and to about 0.03 electron. In our tests an imbalance of under 0.2 electron followed the gradient poorly.", "At Ca and Pd, a coarser mesh of k-points may change the gradient by up to a quarter, or by 0.04 × 10²¹ V/m² where it is small."]}, "run_times": {"this_property": ["Our DFT code, r²SCAN single point with electric field gradients, 2 runs (8 atoms): 11 s (1,344 k-points) and 23 s (2,700 k-points) on 16 vCPUs (AMD EPYC).", "Our DFT code, r²SCAN single point (8 atoms, 576 k-points): 24 s on 4 vCPUs (AMD EPYC).", "Together these used 11 vCPU-minutes."]}}